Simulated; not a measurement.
{"formula": "Cs2GeS3", "space_group": "C2/m", "property": "spin–orbit splittings at the band edges", "method": {"name": "r²SCAN with spin–orbit coupling", "program": "dft", "known_error": "In our tests on 11 semiconductors with no atom heavier than tellurium, r²SCAN's split-off energies were typically 5% under the measured ones (in Carrier and Wei, arXiv:cond-mat/0403409), while its gaps are usually too narrow, and its spin splittings have had only one test against measurement (Sakano et al., arXiv:1205.3005)."}, "notes": ["The bands, and so the gap, were made self-consistent with spin–orbit coupling, with no atom moved.", "The crystal has an inversion, which with time reversal keeps every level twofold, so no band's spins are split.", "Coordinates of k are in the reciprocal axes of the conventional cell.", "The remaining notes are on the crystal's structure and ground state.", "The gap in r²SCAN+rVV10 is typically 20 to 30% too narrow, by our tests."], "values": {"r²SCAN_gap_without_the_coupling_eV": 2.83, "r²SCAN_gap_with_the_coupling_eV": 2.83, "valence_top_at": "Γ", "conduction_bottom_at": "zone-boundary point k = (1, 0, −0.5)", "valence_spin_splitting_meV": 0, "valence_spin_splitting_coefficient_α_eV_Å": 0, "conduction_spin_splitting_meV": 0, "conduction_spin_splitting_coefficient_α_eV_Å": 0}, "structure": {"cell": {"a": 13.687, "b": 7.159, "c": 9.911, "beta": 124.47}, "sites": [["Cs", "4i", 0.0798, 0, 0.3576], ["Cs", "4i", 0.2997, 0, 0.1835], ["Ge", "4i", 0.3847, 0, 0.819], ["S", "4g", 0, 0.2659, 0], ["S", "4i", 0.2111, 0, 0.7753], ["S", "4i", 0.3912, 0, 0.6065]], "relaxed_in": "r²SCAN+rVV10", "starting_structure": "a calculated one, made by putting other elements into a structure from the Materials Project or the Crystallography Open Database and relaxing it with the learned potential PET-OMat"}, "ground_state": {"method": "r²SCAN+rVV10", "program": "dft", "energy_above_hull_meV_per_atom": 0, "magnetic_order": "none"}, "notes_on_the_results": {"notes": ["Without the coupling, neither edge is a threefold level that lies clear of the other bands, so no split-off energy is given."]}, "run_times": {"this_property": ["r²SCAN single point, 2 runs (12 atoms): 9 s (30 k-points) and 45 s (108 k-points) on 4 vCPUs.", "r²SCAN single point with band energies (12 atoms, 30 k-points, bands at 73 k-points): 12 s on 16 vCPUs (AMD EPYC).", "r²SCAN single point with band energies (12 atoms, 30 k-points, bands at 36 k-points): 32 s on 4 vCPUs (Intel Xeon).", "r²SCAN+SOC single point with band energies (12 atoms, 30 k-points, with a search for the band edges over many further k-points): 17 s on 16 vCPUs (AMD EPYC).", "Together these used 13 vCPU-minutes."]}}